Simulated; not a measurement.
{"formula": "ZnCr2F12", "space_group": "P-1", "property": "orbital make-up of the electronic states", "method": {"name": "r²SCAN+U+rVV10 (U = 1 eV on Cr), with Löwdin's projections of the states", "program": "our DFT code", "known_error": "In our tests on eleven compounds of Cr to Ni, VASP's U, which acts on other orbitals than our DFT code's, gave the d states 1 to 9 points more of the valence edge, in one made the lowest empty state another band's, and moved the d states' centre up by up to 0.4 eV and the anion's p down by up to 0.6 in the five where those were compared, while another choice of orbitals often changes a share by 10 to 60% of itself."}, "notes": ["Our DFT code projects the states on free atoms' orbitals, made orthogonal by Löwdin's method, and our own script averages over energy, so counts and shares are approximate.", "A shell's centre is the mean energy of the middle 80% of its filled states, over all its element's atoms, and its marks are the means around their 10% and 90% points. Its count includes its share of the bonds, so a formally empty shell has one too.", "What a shell has below the lowest energy that is counted, as in the 2s bands of N, O and F, is left out, so its count can be short.", "In our tests against measurement (in arXiv:1505.05245 and arXiv:2007.11150), r²SCAN put the d states of Zn and Cd 1.6 to 3.2 eV too high.", "Energies are from the valence-band top, and states are counted down to −12 eV, or −17 for Zn 3d. A shell may have gaps between its marks, so its centre is a mean and needn't be a level. Weight in a distant band can pull a mark far out, and the centre too.", "The U lowers the filled states of the shell that it acts on and raises the empty ones, so these figures depend on its size.", "The shares of the highest filled and the lowest empty state are means over any states that are degenerate with them. Those within 0.3 eV can differ, since a flatter band nearby can outweigh that state.", "The rest of the states lies in shells that aren't named, such as most elements' outer s, or in no orbital, as between the atoms. Most metals' empty p shells aren't projected on, so their neighbours' counts and shares take in part of that weight.", "The remaining notes are on the crystal's structure and ground state.", "In our tests on five chlorides and bromides, the gap in r²SCAN with a U was up to 1.5 eV too narrow. We have tested no fluoride, whose gap may be several eV too narrow.", "r²SCAN+U+rVV10 can choose the wrong magnetic order, or give one to a crystal that really has none."], "caution": "The crystal's structure or ground state is in some doubt; see the notes after the results.", "values": {"filled_shells": {"Zn 3d": {"electrons_per_atom": 9.9, "centre_eV": -3.23, "lower_mark_eV": -5.1, "upper_mark_eV": -1.2}, "Cr 3d": {"electrons_per_atom": 3.6, "centre_eV": -4.51, "lower_mark_eV": -5.8, "upper_mark_eV": -0.7}, "F 2p": {"electrons_per_atom": 5.4, "centre_eV": -3.14, "lower_mark_eV": -5.4, "upper_mark_eV": -1.5}}, "shares_within_0.3_eV_of_the_valence_band_top_percent": {"F 2p": 49, "Cr 3d": 46, "Zn 3d": 2, "the rest": 4}, "shares_within_0.3_eV_of_the_conduction_band_bottom_percent": {"Cr 3d": 60, "F 2p": 35, "the rest": 4}, "shares_of_the_highest_filled_state_percent": {"F 2p": 51, "Cr 3d": 45, "Zn 3d": 1, "the rest": 3}, "shares_of_the_lowest_empty_state_percent": {"Cr 3d": 63, "F 2p": 32, "the rest": 5}, "other_spins_edge_below_the_valence_band_top_eV": 0.82, "other_spins_edge_above_the_conduction_band_bottom_eV": 0.89, "top_and_bottom_have_opposite_spins": false}, "structure": {"cell": {"a": 4.799, "b": 5.157, "c": 8.349, "alpha": 105.43, "beta": 90.03, "gamma": 116.75}, "sites": [["Zn", "1a", 0, 0, 0], ["Cr", "2i", 0.2628, 0.4891, 0.7353], ["F", "2i", -0.0009, 0.2662, 0.8629], ["F", "2i", 0.0079, 0.7306, 0.4424], ["F", "2i", 0.0645, 0.7238, 0.7968], ["F", "2i", 0.4311, 0.2562, 0.7114], ["F", "2i", 0.4618, 0.2611, 0.0669], ["F", "2i", 0.5042, 0.7361, 0.6349]], "relaxed_in": "r²SCAN+U+rVV10 (U = 1 eV on Cr)", "starting_structure": "a calculated one from the Materials Project"}, "ground_state": {"method": "r²SCAN+U+rVV10", "program": "our DFT code", "energy_above_hull_meV_per_atom": 0, "magnetic_order": "ferromagnetic", "kind_of_order_is_decided_in_this_method": false}, "notes_on_the_results": {"notes": ["The remaining notes are on the crystal's structure and ground state.", "The magnetic order is undecided, since the lowest states are too close to rank with confidence.", "The electrons with a U may settle in several states, and this is the lowest that a search found in this cell."]}, "run_times": {"this_property": ["Our DFT code, r²SCAN+U+rVV10 single point with density of states (15 atoms, 196 k-points, 1,183-point k-mesh for the density of states, spin-polarised): 1.7 min on 16 vCPUs (AMD EPYC)."]}}